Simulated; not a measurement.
{"formula": "Pd7AgSe2", "space_group": "I4/mmm", "property": "orbital make-up of the electronic states", "method": {"name": "r²SCAN, with Löwdin's projections of the states", "program": "our DFT code", "known_error": "In our tests on 61 crystals, our DFT code and VASP agreed within 0.05 eV on a centre and 1 point on a share nine times in ten, but another choice of orbitals often changes a share by 10 to 60% of itself, and typically moves a centre by 0.1 eV, or by 0.3 for an early metal's d and 0.7 for a metal's p."}, "notes": ["Our DFT code projects the states on free atoms' orbitals, made orthogonal by Löwdin's method, and our own script averages over energy, so counts and shares are approximate.", "A shell's centre is the mean energy of the middle 80% of its filled states, over all its element's atoms, and its marks are the means around their 10% and 90% points. Its count includes its share of the bonds, so a formally empty shell has one too.", "Energies are from the Fermi level, and states are counted down to −12 eV, or −17 for Se 4p. A shell may have gaps between its marks, so its centre is a mean and needn't be a level. Weight in a distant band can pull a mark far out, and the centre too.", "Densities of states are of both spins, and are converged to about 5%, except beside narrow peaks and in dips. Those at the Fermi level are averaged over about 0.1 eV, so beside a steep edge they take in its tail.", "The rest of the states lies in shells that aren't named, such as most elements' outer s, or in no orbital, as between the atoms. Most metals' empty p shells aren't projected on, so their neighbours' counts and shares take in part of that weight.", "These states are calculated without spin–orbit coupling, which would split Se 4p."], "structure": {"cell": {"a": 4.028, "c": 20.608}, "sites": [["Pd", "2a", 0, 0, 0], ["Pd", "4d", 0, 0.5, 0.25], ["Pd", "8g", 0, 0.5, 0.0963], ["Ag", "2b", 0, 0, 0.5], ["Se", "4e", 0, 0, 0.1691]], "relaxed_in": "r²SCAN", "starting_structure": "a calculated one from the Alexandria database"}, "values": {"filled_shells": {"Pd 4d": {"electrons_per_atom": 9.3, "centre_eV": -2.67, "lower_mark_eV": -4.9, "upper_mark_eV": -1.0}, "Ag 4d": {"electrons_per_atom": 9.9, "centre_eV": -4.07, "lower_mark_eV": -5.0, "upper_mark_eV": -1.7}, "Se 4p": {"electrons_per_atom": 4.2, "centre_eV": -5.65, "lower_mark_eV": -6.9, "upper_mark_eV": -1.2}}, "states_at_the_fermi_level_per_eV_per_atom": 0.68, "mean_states_per_eV_per_atom_in_ranges_from_the_fermi_level": {"−1.5 to 0 eV": 1.1, "−0.3 to 0 eV": 0.51, "0 to 0.3 eV": 0.72, "0 to 1.5 eV": 0.41}, "shares_at_the_fermi_level_percent": {"Pd 4d": 62, "Se 4p": 22, "Ag 4d": 2, "the rest": 15}, "states_at_the_fermi_level_per_eV_per_atom_of_its_element": {"Pd 4d": 0.6, "Ag 4d": 0.1, "Se 4p": 0.75}}, "ground_state": {"method": "r²SCAN", "program": "our DFT code", "energy_above_hull_meV_per_atom": 62, "magnetic_order": "none"}, "notes_on_the_results": {"notes": ["Within 1.5 eV of the Fermi level the density of states, per eV and atom and averaged over about 0.1 eV, is highest (2.01) at −1.40 eV. Within 1.5 eV of the Fermi level it is lowest (0.24) at +1.00 eV."]}, "run_times": {"this_property": ["Our DFT code, r²SCAN single point with density of states (10 atoms, 9×9×9 k-mesh, 17×17×17 k-mesh for the density of states): 31 s on 16 vCPUs (AMD EPYC)."]}}